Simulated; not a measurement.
{"formula": "Tl2Gd3Cu5S8", "space_group": "Cm", "property": "relaxed structure and formation energy", "method": {"name": "r²SCAN", "program": "our DFT code", "known_error": "On compounds other than oxides and halides in our tests, it missed measured formation enthalpies by 0.06 eV per atom and volumes by 1.6% on average. Its competing phases and elements may have used any of our builds. Put on one zero, their energies agreed within 0.13 meV per atom in nine of ten, but about one magnetic run in fifty ended in another state."}, "notes": ["The values with spin–orbit coupling rest on a further run, with no atom moved and the spins started along c. All the others leave it out. In our tests on six compounds, our DFT code and VASP differed by 0.01 eV per atom on average in the coupling's effect on the formation energy.", "The hull is built from a list of measured and predicted phases of these elements, in the same method. Most of those were relaxed by a learned potential and then loosely by DFT, which in a few left the potential's cell as it was.", "In our tests the cohesive energies of 22 transition metals missed by 0.4 eV per atom on average, and a compound carries its elements' errors in proportion.", "Without spin–orbit coupling, which lowers free atoms of Tl, Pb, Bi and Po, the cohesive energy is too high.", "A label such as Tl1 counts that element's sites, in the structure's order.", "Our list of phases has no other structure of this formula, so none was compared.", "Its gap is called direct or indirect in the zone of the magnetic cell, which is twice as large as the crystal's primitive cell and folds its bands.", "The gap in r²SCAN is typically 20 to 30% too narrow, by our tests.", "r²SCAN can choose the wrong magnetic order, or give one to a crystal that really has none."], "caution": "Some of these results are doubtful; see the notes after them.", "values": {"formation_energy_eV_per_atom": -1.189, "energy_above_hull_meV_per_atom": 4, "cohesive_energy_eV_per_atom": 4.49, "band_gap_eV": 1.43, "gap_is_direct": false, "least_direct_gap_eV": 1.64, "density_g_per_cm3": 6.46, "volume_Å3_per_atom": 20.76, "magnetic_order": "antiferromagnetic", "kind_of_order_is_decided_in_this_method": false, "net_moment_μB_per_formula_unit": 0.0, "formation_energy_with_spin_orbit_eV_per_atom": -1.171, "band_gap_with_spin_orbit_eV": 1.39, "dimensions_of_bonding": 3, "is_polar": true, "nearest_neighbours_Å": {"Cu–S": 2.25, "Gd–S": 2.67, "Tl–Cu": 2.96, "Tl–S": 3.07}, "neighbours": {"Tl1": "1 Cu at 2.96 Å and 5 S (1 at 3.07, 2 at 3.25 and 2 at 3.32 Å) [2 more S at 3.65 Å]", "Tl2": "8 S at 3.18 to 3.62 Å and 4 Cu (2 at 3.54 and 2 at 3.59 Å) [1 more S at 4.31 Å]", "Gd1": "6 S at 2.67 to 2.82 Å and 5 Cu (1 at 3.26 and 4 at 3.29 Å) [GdS₆ octahedron, angles 86 to 93°]", "Gd2": "6 S at 2.70 to 2.87 Å and 5 Cu (1 at 3.07, 2 at 3.21 and 2 at 3.34 Å) [GdS₆ octahedron, angles 85 to 97°]", "Gd3": "6 S (3 at 2.72, 1 at 2.75 and 2 at 2.83 Å) and 3 Cu (1 at 3.26 and 2 at 3.30 Å) [GdS₆ octahedron, angles 87 to 96°]", "Cu1 and Cu4": "4 S at 2.34 to 2.48 Å, 1 Cu at 2.57 Å and 3 Gd at 3.26 to 3.30 Å [CuS₄ tetrahedron, angles 105 to 116°]", "Cu2": "4 S (3 at 2.37 and 1 at 2.50 Å), 4 Gd (2 at 3.29 and 2 at 3.34 Å) and 2 Tl at 3.59 Å [CuS₄ tetrahedron, angles 106 to 120°]", "Cu3": "4 S (2 at 2.28, 1 at 2.30 and 1 at 3.04 Å) and 2 Gd at 3.21 Å [CuS₄, with angles of 98, 113, 114 and 119°]", "Cu5": "3 S (1 at 2.25 and 2 at 2.28 Å), 3 Tl (1 at 2.96 and 2 at 3.54 Å) and 1 Gd at 3.07 Å [CuS₃ trigonal plane]", "S1 and S2": "2 Cu at 2.28 to 2.37 Å (113 to 119° apart), 2 Gd at 2.67 to 2.78 Å and 2 Tl at 3.25 to 3.27 Å", "S3 and S8": "2 Cu at 2.34 Å (115° apart), 3 Gd at 2.75 to 2.83 Å and 1 Tl at 3.07 to 3.18 Å", "S4": "3 Cu (2 at 2.28 and 1 at 2.30 Å), 2 Gd at 2.87 Å and 3 Tl (1 at 3.62 and 2 at 3.65 Å)", "S5": "3 Cu (1 at 2.37, 1 at 2.48 and 1 at 2.50 Å), 2 Gd at 2.72 Å and 2 Tl at 3.46 Å", "S6": "3 Cu (1 at 2.34, 1 at 2.45 and 1 at 3.04 Å), 2 Gd at 2.72 Å and 2 Tl at 3.32 Å", "S7": "2 Cu at 2.25 and 2.37 Å (144° apart), 2 Gd at 2.72 Å and 2 Tl at 3.34 Å"}, "shortest_distances_of_other_pairs_Å": {"Tl–Tl": 3.94, "Gd–Gd": 3.94}, "lowest_mixture_of_other_formulas": [{"formula": "TlGd2CuS4", "space_group": "Cmcm", "share_of_atoms": 0.667, "formation_energy_eV_per_atom": -1.658, "structure_is_by_analogy": true}, {"formula": "Tl3Cu8S6", "space_group": "C2/m", "share_of_atoms": 0.157, "formation_energy_eV_per_atom": -0.317, "structure_is_by_analogy": true}, {"formula": "Cu3S2", "space_group": "P-42_1m", "share_of_atoms": 0.139, "formation_energy_eV_per_atom": -0.267, "structure_is_by_analogy": true}, {"formula": "Cu", "share_of_atoms": 0.037}], "energy_above_that_mixture_meV_per_atom": 4}, "structure": {"cell": {"a": 13.824, "b": 3.942, "c": 14.747, "beta": 111.53}, "sites": [["Tl", "2a", 0, 0, 0], ["Tl", "2a", 0.3673, 0, 0.5791], ["Gd", "2a", 0.0288, 0, 0.3997], ["Gd", "2a", 0.1921, 0, 0.7775], ["Gd", "2a", 0.324, 0, 0.1673], ["Cu", "2a", 0.5772, 0, 0.2429], ["Cu", "2a", 0.6525, 0, 0.5842], ["Cu", "2a", 0.7169, 0, 0.9568], ["Cu", "2a", 0.7761, 0, 0.3258], ["Cu", "2a", 0.9761, 0, 0.7918], ["S", "2a", 0.0599, 0, 0.5895], ["S", "2a", 0.3057, 0, 0.9772], ["S", "2a", 0.3738, 0, 0.3657], ["S", "2a", 0.5653, 0, 0.8221], ["S", "2a", 0.6717, 0, 0.4221], ["S", "2a", 0.6825, 0, 0.1492], ["S", "2a", 0.8012, 0, 0.7302], ["S", "2a", 0.9797, 0, 0.2003]], "relaxed_in": "r²SCAN", "before_relaxation": {"source": "a guess, made by putting other elements into another crystal's structure, and relaxing or resizing it with learned potentials", "space_group": "Cm", "cell": {"a": 13.92, "b": 3.942, "c": 14.605, "beta": 111.16}, "sites": [["Tl", "2a", 0, 0, 0], ["Tl", "2a", 0.3722, 0, 0.5835], ["Gd", "2a", 0.0349, 0, 0.4037], ["Gd", "2a", 0.1974, 0, 0.7832], ["Gd", "2a", 0.3332, 0, 0.1707], ["Cu", "2a", 0.5858, 0, 0.2437], ["Cu", "2a", 0.6589, 0, 0.5895], ["Cu", "2a", 0.7164, 0, 0.9707], ["Cu", "2a", 0.783, 0, 0.3303], ["Cu", "2a", 0.9808, 0, 0.7935], ["S", "2a", 0.066, 0, 0.5948], ["S", "2a", 0.3089, 0, 0.9798], ["S", "2a", 0.3803, 0, 0.3696], ["S", "2a", 0.5704, 0, 0.8288], ["S", "2a", 0.6764, 0, 0.4246], ["S", "2a", 0.6918, 0, 0.1492], ["S", "2a", 0.8066, 0, 0.735], ["S", "2a", 0.988, 0, 0.2037]]}}, "notes_on_the_results": {"notes": ["DFT reaches this structure both by itself and after a learned potential has taken the relaxation's first steps. No distortion of lower symmetry was looked for, except any that an order of spins or orbitals brings, so the crystal may be unstable against one.", "Through its 5 S, Tl1 shares edges with 2 Tl, 3 Gd and 3 Cu, and corners with 5 Gd and 6 Cu. Through its 8 S, Tl2 shares faces with 2 Tl, edges with 6 Gd and 7 Cu, and corners with 5 Gd and 5 Cu. Through their 6 S, Gd1 and Gd3 each share edges with 3 Tl, 4 Gd and 5 Cu, and corners with 3 Tl, 1 Gd (Gd–S–Gd 150 to 153°) and 4 Cu. Through its 6 S, Gd2 shares edges with 3 Tl, 2 Gd and 5 Cu, and corners with 4 Tl, 2 Gd (Gd–S–Gd 150 to 153°) and 4 Cu. Through its 3 to 4 S, each Cu shares edges with 1 to 3 Tl, 1 to 4 Gd and 0 to 1 Cu, and corners with 0 to 5 Tl, 0 to 4 Gd and 4 to 6 Cu (Cu–S–Cu 113 to 153°).", "The formation energy is relative to hcp Tl, ferromagnetic hcp Gd, fcc Cu and orthorhombic S₈.", "The magnetic order is undecided, since the lowest states are too close to rank with confidence.", "The gap depends on the order: in r²SCAN and on the same k-points, another state, with a net moment of 7.0 μB per formula unit, has a gap that is 0.17 eV narrower."]}, "run_times": {"relaxation_and_ground_state": ["The learned potential PET-OMat, first guess at the structure, which DFT may not use (18 atoms): 11 s on 4 vCPUs (AMD EPYC).", "Our DFT code, r²SCAN single point, 7 runs (18 atoms, 36 k-points, spin-polarised): from 55 s (light settings) to 66 s on 4 vCPUs (Intel Xeon), summing to 6.8 min.", "Our DFT code, r²SCAN single point, 21 runs (spin-polarised, light settings): from 15 s (36 atoms, 18 k-points) to 60 s (36 atoms, 20 k-points) on 16 vCPUs, summing to 13 min.", "Our DFT code, r²SCAN relaxation, 6 runs (spin-polarised): from 41 s (18 atoms, 25 k-points, 6 steps) to 85 s (36 atoms, 72 k-points, 2 steps) on 16 vCPUs, summing to 6.1 min.", "Our DFT code, r²SCAN single point with band energies, 4 runs (36 atoms, spin-polarised): from 52 s (12 k-points, bands at 13 k-points) to 5.7 min (72 k-points, bands at 94 k-points) on 16 vCPUs (Intel Xeon), summing to 13 min.", "Our DFT code, r²SCAN+SOC single point with band energies (36 atoms, 12 k-points, bands at 13 k-points): 1.9 min on 16 vCPUs (Intel Xeon).", "Together these used 9.5 vCPU-hours."]}}